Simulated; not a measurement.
{"formula": "CaB9N", "space_group": "R-3m", "property": "spin–orbit splittings at the band edges", "method": {"name": "r²SCAN with spin–orbit coupling", "program": "dft", "known_error": "In our tests on 11 semiconductors with no atom heavier than tellurium, r²SCAN's split-off energies were typically 5% under the measured ones (in Carrier and Wei, arXiv:cond-mat/0403409), while its gaps are usually too narrow, and its spin splittings have had only one test against measurement (Sakano et al., arXiv:1205.3005)."}, "notes": ["The bands, and so the gap, were made self-consistent with spin–orbit coupling, with no atom moved.", "The crystal has an inversion, which with time reversal keeps every level twofold, so no band's spins are split.", "Coordinates of k are in the reciprocal axes of the conventional cell."], "structure": {"cell": {"a": 5.541, "c": 20.444}, "sites": [["Ca", "6c", 0, 0, 0.2006], ["B", "18h", 0.1034, 0.8966, 0.5362], ["B", "18h", 0.1074, 0.8926, 0.0681], ["B", "18h", 0.1564, 0.8436, 0.6808], ["N", "6c", 0, 0, 0.3103]], "relaxed_in": "r²SCAN", "starting_structure": "a guess, made by putting other elements into another crystal's structure, and relaxing or resizing it with learned potentials"}, "values": {"r²SCAN_gap_without_the_coupling_eV": 0.92, "r²SCAN_gap_with_the_coupling_eV": 0.92, "valence_top_at": "zone-boundary point k = (0.5, 0, 0.5)", "conduction_bottom_at": "zone-boundary point k = (0.5, 0, 0.5)", "valence_spin_splitting_meV": 0, "valence_spin_splitting_coefficient_α_eV_Å": 0, "conduction_spin_splitting_meV": 0, "conduction_spin_splitting_coefficient_α_eV_Å": 0}, "ground_state": {"method": "r²SCAN", "program": "dft", "energy_above_hull_meV_per_atom": 0, "magnetic_order": "none"}, "notes_on_the_results": {"notes": ["Without the coupling, neither edge is a threefold level that lies clear of the other bands, so no split-off energy is given.", "The remaining notes are on the crystal's structure and ground state.", "At its size, the gap in r²SCAN is typically 20 to 40% too narrow, by our tests, and can be under half the real one."]}, "run_times": {"this_property": ["r²SCAN+SOC single point with band energies (22 atoms, 4×4×4 k-mesh, with a search for the band edges over many further k-points): 9 s on 16 vCPUs (AMD EPYC)."]}}